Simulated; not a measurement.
{"formula": "C14H11CrNO2", "space_group": "P-1", "property": "orbital make-up of the electronic states", "method": {"name": "r²SCAN+rVV10, with Löwdin's projections of the states", "program": "our DFT code", "known_error": "In our tests on 61 crystals, our DFT code and VASP agreed within 0.05 eV on a centre and 1 point on a share nine times in ten, but another choice of orbitals often changes a share by 10 to 60% of itself, and typically moves a centre by 0.1 eV, or by 0.3 for an early metal's d and 0.7 for a metal's p."}, "notes": ["Our DFT code projects the states on free atoms' orbitals, made orthogonal by Löwdin's method, and our own script averages over energy, so counts and shares are approximate.", "A shell's centre is the mean energy of the middle 80% of its filled states, over all its element's atoms, and its marks are the means around their 10% and 90% points. Its count includes its share of the bonds, so a formally empty shell has one too.", "Energies are from the valence-band top, and states are counted down to −12 eV. A shell may have gaps between its marks, so its centre is a mean and needn't be a level. Weight in a distant band can pull a mark far out, and the centre too.", "The shares of the highest filled and the lowest empty state are means over any states that are degenerate with them. Those within 0.3 eV can differ, since a flatter band nearby can outweigh that state.", "The rest of the states lies in shells that aren't named, such as most elements' outer s, or in no orbital, as between the atoms. Most metals' empty p shells aren't projected on, so their neighbours' counts and shares take in part of that weight."], "caution": "Some of these results are doubtful; see the notes after them.", "values": {"filled_shells": {"N 2p": {"electrons_per_atom": 3.1, "centre_eV": -5.52, "lower_mark_eV": -8.8, "upper_mark_eV": -3.6}, "H 1s": {"electrons_per_atom": 0.6, "centre_eV": -6.98, "lower_mark_eV": -10.1, "upper_mark_eV": -4.5}, "Cr 3d": {"electrons_per_atom": 5.1, "centre_eV": -1.38, "lower_mark_eV": -6.0, "upper_mark_eV": 0.0}, "C 2p": {"electrons_per_atom": 2.6, "centre_eV": -6.01, "lower_mark_eV": -9.4, "upper_mark_eV": -2.8}, "O 2p": {"electrons_per_atom": 4.5, "centre_eV": -6.45, "lower_mark_eV": -9.3, "upper_mark_eV": -3.1}}, "shares_within_0.3_eV_of_the_valence_band_top_percent": {"Cr 3d": 61, "C 2p": 26, "O 2p": 10, "H 1s": 1, "the rest": 2}, "shares_within_0.3_eV_of_the_conduction_band_bottom_percent": {"C 2p": 69, "N 2p": 23, "H 1s": 1, "Cr 3d": 1, "O 2p": 1, "the rest": 5}, "shares_of_the_highest_filled_state_percent": {"Cr 3d": 58, "C 2p": 33, "O 2p": 7, "the rest": 2}, "shares_of_the_lowest_empty_state_percent": {"C 2p": 69, "N 2p": 22, "H 1s": 2, "Cr 3d": 1, "O 2p": 1, "the rest": 5}}, "structure": {"cell": {"a": 7.48, "b": 8.264, "c": 9.599, "alpha": 90.41, "beta": 111.61, "gamma": 92.77}, "sites": [["N", "2i", 0.0955, 0.0042, 0.2699], ["H", "2i", 0.0181, 0.4031, 0.2436], ["H", "2i", 0.2646, 0.8002, 0.7424], ["H", "2i", 0.2545, 0.0531, 0.5932], ["H", "2i", 0.2696, 0.8154, 0.9266], ["H", "2i", 0.2822, 0.3561, 0.5924], ["H", "2i", 0.2968, 0.077, 0.0542], ["H", "2i", 0.3162, 0.3808, 0.0482], ["H", "2i", 0.323, 0.5186, 0.821], ["H", "2i", 0.3599, 0.9029, 0.3397], ["H", "2i", 0.3784, 0.423, 0.3423], ["H", "2i", 0.4493, 0.8354, 0.6082], ["Cr", "2i", 0.0579, 0.2193, 0.7651], ["C", "2i", 0.0024, 0.1442, 0.2428], ["C", "2i", 0.0898, 0.6921, 0.1446], ["C", "2i", 0.1001, 0.2952, 0.2674], ["C", "2i", 0.0988, 0.6925, 0.4047], ["C", "2i", 0.2144, 0.8703, 0.8165], ["C", "2i", 0.2801, 0.1233, 0.6952], ["C", "2i", 0.2809, 0.0455, 0.8261], ["C", "2i", 0.2895, 0.0165, 0.3214], ["C", "2i", 0.2941, 0.2951, 0.6945], ["C", "2i", 0.2996, 0.3061, 0.3219], ["C", "2i", 0.3024, 0.1375, 0.9561], ["C", "2i", 0.3134, 0.3093, 0.9526], ["C", "2i", 0.3174, 0.3877, 0.8241], ["C", "2i", 0.3954, 0.1629, 0.3493], ["O", "2i", 0.1883, 0.632, 0.0908], ["O", "2i", 0.1966, 0.6282, 0.5127]], "relaxed_in": "r²SCAN+rVV10", "starting_structure": "a measured one from the Crystallography Open Database"}, "ground_state": {"method": "r²SCAN+rVV10", "program": "our DFT code", "energy_above_hull_meV_per_atom": 282, "magnetic_order": "none"}, "notes_on_the_results": {"notes": ["What a shell has below the lowest energy that is counted, as in the 2s bands of N, O and F, is left out, so its count can be short. That limit may run through a band here, so the marks and centres of H 1s may depend on it.", "The remaining notes are on the crystal's structure and ground state.", "In our tests on crystals of molecules, so narrow a gap in r²SCAN+rVV10 was typically 25 to 40% narrower than HSE06's."]}, "run_times": {"this_property": ["Our DFT code, r²SCAN+rVV10 single point with density of states (58 atoms, 36 k-points, 392-point k-mesh for the density of states): 2.0 min on 16 vCPUs (AMD EPYC)."]}}